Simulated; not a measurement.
{"formula": "Cs2PbMnF6", "space_group": "Fm-3m", "property": "magnetic ordering temperature, exchange couplings and magnons", "method": {"name": "r²SCAN+U (U = 1.7 eV on Mn) fit to collinear orders' energies, with a classical Monte Carlo", "program": "The DFT code and UppASD 6.0.2", "known_error": "On oxides and fluorides with a U it was mostly too low, and came within a quarter of the measured ordering temperature for 7 of 9 in our first test but only 1 of 11 in a second, where it gave 0.1 to 2 times the measured one, and it was far too high for a ferromagnetic iodide."}, "notes": ["The couplings are from the energies of collinear orders, with the relaxed crystal held. 10 runs were made, in cells of up to 40 atoms. The k-meshes have 12 to 36 points.", "The Curie–Weiss temperature is much rougher than an ordering temperature, and can have the wrong sign where couplings compete.", "A coupling's neighbours are the number of such pairs that an atom of its first site has, on average.", "With the same couplings, quantum spins S would have mean-field and Curie–Weiss temperatures (S + 1)/S times as large as these classical ones.", "With a U the couplings and magnons may still be too strong. Classical spins order too low, which can hide that in the temperature.", "The values leave out spin–orbit coupling.", "The remaining notes are on the crystal's structure and ground state.", "In our tests on five chlorides and bromides, the gap in r²SCAN with a U was up to 1.5 eV too narrow. We have tested no fluoride, whose gap may be several eV too narrow.", "With spin–orbit coupling a gap in r²SCAN+U is usually too narrow, so it needn't be nearer the real one than the gap without.", "r²SCAN+U can choose the wrong magnetic order, or give one to a crystal that really has none."], "caution": "Some of these results are doubtful; see the notes after them.", "values": {"neel_temperature_K": 4.0, "mean_field_temperature_K": 5.4, "curie_weiss_temperature_K": -5.5, "model_keeps_the_order": true, "magnon_bandwidth_meV": 0.56, "mean_spins_with_what_they_induce_μB": {"Mn": 5.0}, "chief_couplings": [{"pair": "Mn–Mn", "distance_Å": 6.46, "neighbours": 12, "spins": "half opposed", "J_meV": 0.0}, {"pair": "Mn–Mn", "distance_Å": 9.13, "neighbours": 6, "spins": "opposed", "J_meV": -0.23}]}, "structure": {"cell": {"a": 9.131}, "sites": [["Cs", "8c", 0.25, 0.25, 0.25], ["Pb", "4a", 0, 0, 0], ["Mn", "4b", 0.5, 0.5, 0.5], ["F", "24e", 0.2671, 0, 0]], "relaxed_in": "r²SCAN+U (U = 1.7 eV on Mn)", "starting_structure": "a guess, made by putting other elements into another crystal's structure, and relaxing or resizing it with learned potentials"}, "ground_state": {"method": "r²SCAN+U", "program": "dft", "energy_above_hull_meV_per_atom": 0, "magnetic_order": "antiferromagnetic"}, "notes_on_the_results": {"notes": ["They are fitted to E = −Σ J e·e over pairs of unit vectors, so a positive J favours parallel spins. There are 2 couplings, out to 9.1 Å, which take in those of longer bonds. The fit misses the energies by 0.00 meV per spin, where those energies span 1.4 meV per spin.", "All of one atom's couplings add up to: Mn +1.39 meV. In such a sum each counts as positive where it favours this order. In the model, parallel spins lie 1.4 meV per spin above this order, with the structure held.", "In the model this order is stable against every small turn, so no spiral, canting or other order lies lower.", "The order's stiffness depends on distant couplings, which stand in for all longer ones, so the Monte Carlo's figure is rough.", "The magnons are from linear spin-wave theory without anisotropy, and long waves travel at 0.45 km/s. But the long waves depend too much on distant couplings for that to be given as a value."]}, "run_times": {"this_property": ["r²SCAN+U single point, 4 runs (20 atoms, 36 k-points, spin-polarised): 28 to 38 s each on 4 vCPUs (Intel Xeon), summing to 2.0 min.", "r²SCAN+U single point, 6 runs (40 atoms, spin-polarised): from 11 s (16 k-points) to 25 s (12 k-points) on 16 vCPUs, summing to 90 s.", "UppASD, classical Heisenberg Monte Carlo temperature scan with the model's ground state and spin waves (2 spins and 18 couplings per cell, supercells of some thousands of spins): 20 s on 16 vCPUs (AMD EPYC).", "Together these used 38 vCPU-minutes."]}}